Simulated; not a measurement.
{"formula": "CaLa4Co", "space_group": "P2_1/m", "property": "electric field gradients and quadrupole couplings", "method": {"name": "r²SCAN", "program": "dft", "known_error": "In our tests on 74 crystals, 83 quadrupole couplings of various elements lay typically 10% from the measured ones, and within 25% four times in five, though small ones can be far off."}, "notes": ["The gradients are for atoms at rest. Vzz is the tensor's principal value of largest size. A coupling is the size of eQVzz/h, for the isotope's tabulated quadrupole moment Q (Stone, IAEA, INDC(NDS)-0833, 2021). A site's number counts its element's sites in the structure's order.", "The remaining notes are on the crystal's structure and ground state.", "r²SCAN puts the magnetic metals Cr, Fe and Co too low in energy beside many of their compounds, so one that has been made can seem unstable, most of all where that element is among its competing phases."], "caution": "Some of these results are doubtful; see the notes after them.", "structure": {"cell": {"a": 6.188, "b": 7.31, "c": 9.438, "beta": 103.15}, "sites": [["Ca", "2e", 0.205, 0.25, 0.4391], ["La", "2e", 0.0946, 0.25, 0.0448], ["La", "2e", 0.7876, 0.25, 0.689], ["La", "4f", 0.3755, 0.511, 0.8069], ["Co", "2e", 0.6541, 0.25, 0.9606]], "relaxed_in": "r²SCAN", "starting_structure": "a calculated one from the Alexandria database"}, "values": {"sites": {"Ca": {"Vzz_1e21_V_per_m2": 0.6, "asymmetry": 0.68, "isotope": "43Ca", "quadrupole_coupling_size_MHz": 0.591, "highest_NQR_line_MHz": 0.12}, "La1": {"Vzz_1e21_V_per_m2": 7.78, "asymmetry": 0.82, "isotope": "139La", "quadrupole_coupling_size_MHz": 38.8, "highest_NQR_line_MHz": 7.71}, "La2": {"Vzz_1e21_V_per_m2": 5.58, "asymmetry": 0.39, "isotope": "139La", "quadrupole_coupling_size_MHz": 27.8, "highest_NQR_line_MHz": 5.86}, "La3": {"Vzz_1e21_V_per_m2": -5.1, "asymmetry": 0.58, "isotope": "139La", "quadrupole_coupling_size_MHz": 25.4, "highest_NQR_line_MHz": 5.25}, "Co": {"Vzz_1e21_V_per_m2": 4.38, "asymmetry": 0.1, "Vzz_axis": "at 41° to its shortest bond (to La)", "isotope": "59Co", "quadrupole_coupling_size_MHz": 44.4, "highest_NQR_line_MHz": 9.51}}}, "ground_state": {"method": "r²SCAN", "program": "dft", "energy_above_hull_meV_per_atom": 86, "magnetic_order": "none"}, "notes_on_the_results": {"notes": ["By Löwdin's projections, Co's d orbitals hold 7.95 electrons, and dxy + dx²−y² − (dxz + dyz)/2 − dz² is 0.00, with z along the axis of Vzz. These counts move charge from anions to cations, so they compare only between sites with like neighbours, and to about 0.03 electron. A positive imbalance makes Vzz more positive, but uneven p orbitals, which aren't counted, often outweigh it.", "At Ca, La1, La2 and La3, a coarser mesh of k-points may change the gradient by up to a quarter, or by 0.04 × 10²¹ V/m² where it is small.", "Where the asymmetry is near 1, Vzz's sign and axis say little."]}, "run_times": {"this_property": ["r²SCAN single point with electric field gradients, 2 runs (12 atoms): 29 s (216 k-points) and 32 s (490 k-points) on 16 vCPUs.", "r²SCAN single point (12 atoms, 216 k-points): 28 s on 16 vCPUs (AMD EPYC).", "Together these used 24 vCPU-minutes."]}}